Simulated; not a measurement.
{"material": "amorphous Si₈₆Ge₁₄ oxide", "family": "silicate glasses and oxynitrides", "design": {"base": "Si", "second": "Ge", "second_percent": 14, "third": null, "third_percent": 0, "fourth": null, "fourth_percent": 0, "nitrogen": 0}, "nominal_atomic_percent": {"Ge": 4.67, "O": 66.67, "Si": 28.67}, "method": "One cell of this glass, which learned potentials quenched from the melt and DFT then relaxed. One cell's values scatter about the glass's. Springs kept the hot anions from pairing. So fast a quench leaves more disorder than a real glass has, and the composition may really crystallise or unmix. VASP then calculated the cells in r²SCAN+rVV10 at one k-point, without spin. A cell counts as relaxed if no force is over 0.15 eV/Å. A learned potential proposes how the ions follow a strain or a field, and directions in which it slides are pinned. That can leave one cell's modulus a fifth too high. The moduli are Voigt's averages, an upper bound. Neighbours are counted within 1.32 times the cation's usual distance to its three nearest anions, and their means are over the cations. The mean bond length averages each kind of bond's median. The formation energy is from the elements' crystals and molecules, whose runs had their own cutoff and k-meshes, with no correction. The electrons' responses are plain r²SCAN's. The spectrum is of independent electrons on a finer mesh, with the empty bands raised by HSE06's shift. Tauc's line is fitted where α is 30,000 to 100,000 per cm, and no gap is given where it ends well below the cells' lowest transitions. The index is at 633 nm, from ε∞ in a finite field, with that spectrum's dispersion.", "check_against_measurements": {"summary": "Against measurements on dense films and bulk glasses of oxides and oxynitrides, this method's mean error, and its root-mean-square error in a change, were: density 1% low and 5% (45 cases); Young's modulus 18% low and 21% (29 cases); index 1% high and 3% (34 cases); dielectric constant κ 3% low and 37% (76 cases); Tauc gap 13% low and 23% (31 cases, and 1 with no value). Over amorphous materials of all sorts, they were 1% high and 2% for 50 bond lengths, and 1% high and 13% for 53 coordination numbers. No formation energy or thermal conductivity was compared.", "properties": {"density": {"bar": "met", "least_change_taken_as_resolved": "12%"}, "Young's modulus": {"bar": "missed, with an error in a change of 21% (23% among films), against a bar of 11% and 64% for predicting no change", "least_change_taken_as_resolved": "26%"}, "refractive index": {"bar": "missed, with an error in a change of 4.1% among films, against a bar of 3.5% and 19% for predicting no change", "least_change_taken_as_resolved": "7%"}, "dielectric constant κ": {"bar": "missed, with an error in a change of 37% (45% among films), against a bar of 15% and 90% for predicting no change", "least_change_taken_as_resolved": "57%"}, "Tauc gap": {"bar": "missed, with an error in a change of 23%, against a bar of 9% and 39% for predicting no change", "least_change_taken_as_resolved": "26%"}, "mean bond length": {"bar": "missed, with an error in a change of 2.7% among films, against a bar of 2% and 22% for predicting no change", "least_change_taken_as_resolved": "4%"}, "mean coordination number": {"bar": "missed, with an error in a change of 13% (15% among films), against a bar of 10% and 69% for predicting no change", "least_change_taken_as_resolved": "17%"}}}, "atoms_in_the_cell": {"Ge": 5, "O": 66, "Si": 28}, "density_g_per_cm3": 2.618, "youngs_modulus_gpa": 68.471, "mean_coordination": 4.03, "mean_bond_length_angstrom": 1.642, "formation_energy_ev_per_atom": -2.762, "bulk_modulus_gpa": 39.414, "shear_modulus_gpa": 28.283, "failures": [], "structure_from_the_learned_potential": {"cubic_cell_side_angstrom": 11.206, "positions_angstrom": {"Ge": [[2.207, 6.87, 1.362], [3.359, 1.198, 0.324], [10.283, 7.559, 4.767], [1.245, 4.745, 10.716], [8.505, 1.405, 1.261]], "O": [[2.177, 7.519, 3.034], [6.401, 6.64, 2.077], [8.7, 6.473, 8.937], [10.399, 9.791, 0.318], [1.432, 8.393, 0.768], [8.208, 4.507, 10.718], [10.108, 6.794, 3.212], [1.024, 9.439, 9.572], [1.055, 4.691, 6.36], [4.721, 2.506, 4.885], [1.597, 0.985, 0.683], [1.319, 3.505, 0.804], [2.968, 10.955, 8.803], [10.123, 6.199, 5.814], [2.833, 9.67, 4.525], [9.733, 4.607, 1.811], [8.327, 9.672, 9.781], [3.014, 2.153, 7.675], [10.901, 1.834, 7.004], [5.001, 11.078, 4.091], [0.44, 4.614, 3.808], [0.028, 6.28, 8.184], [4.663, 6.746, 7.58], [10.578, 7.622, 10.283], [5.471, 8.665, 0.741], [9.93, 8.504, 7.733], [6.372, 1.97, 3.099], [0.106, 2.051, 2.67], [8.947, 8.571, 5.252], [0.569, 8.421, 4.934], [5.205, 4.54, 6.353], [5.638, 4.185, 1.498], [9.967, 2.395, 0.471], [6.931, 0.219, 8.176], [8.177, 11.042, 0.706], [4.117, 0.083, 6.423], [1.394, 2.414, 5.081], [4.848, 8.887, 5.945], [8.885, 10.795, 6.603], [8.308, 2.161, 7.149], [3.663, 2.235, 10.187], [2.284, 6.1, 10.839], [10.71, 4.733, 10.479], [6.733, 6.704, 10.674], [3.466, 8.715, 10.179], [8.103, 8.426, 0.921], [4.083, 4.365, 8.693], [5.269, 5.057, 3.837], [8.935, 1.192, 2.921], [6.828, 0.912, 5.516], [4.33, 1.944, 1.56], [9.687, 2.776, 4.893], [2.791, 8.616, 7.661], [0.727, 5.875, 1.538], [5.708, 9.697, 9.565], [7.365, 8.928, 7.512], [2.897, 7.225, 5.532], [2.984, 4.416, 4.682], [9.828, 4.195, 7.263], [3.823, 6.118, 1.706], [4.147, 10.873, 0.253], [1.647, 3.742, 9.322], [7.103, 2.265, 0.733], [1.598, 0.172, 6.594], [6.54, 5.104, 8.615], [10.919, 0.505, 4.691]], "Si": [[7.709, 0.701, 6.842], [7.551, 5.676, 9.732], [10.87, 5.473, 2.661], [3.845, 7.823, 6.704], [6.696, 7.601, 0.819], [1.461, 4.031, 4.943], [7.066, 9.917, 8.776], [5.2, 5.544, 2.288], [2.541, 9.392, 9.04], [2.95, 0.563, 7.405], [4.549, 4.124, 4.944], [0.567, 2.164, 1.156], [9.596, 4.164, 0.253], [10.093, 7.268, 8.788], [4.204, 10.201, 5.208], [3.094, 3.138, 8.965], [5.809, 2.606, 1.71], [10.201, 1.657, 3.804], [9.662, 2.772, 6.562], [8.803, 9.168, 6.758], [10.909, 5.349, 6.916], [8.791, 9.667, 0.129], [5.709, 1.309, 4.426], [0.633, 1.194, 5.855], [5.133, 5.208, 7.814], [2.117, 8.193, 4.452], [4.708, 9.51, 10.815], [0.332, 8.787, 10.892]]}}, "structure_relaxed_by_dft": {"cubic_cell_side_angstrom": 11.183, "positions_angstrom": {"Ge": [[2.2, 6.859, 1.353], [3.325, 1.193, 0.325], [10.26, 7.542, 4.764], [1.236, 4.737, 10.688], [8.463, 1.403, 1.262]], "O": [[2.132, 7.481, 3.038], [6.417, 6.62, 2.076], [8.689, 6.459, 8.917], [10.379, 9.801, 0.312], [1.429, 8.389, 0.773], [8.179, 4.503, 10.701], [10.084, 6.784, 3.206], [1.021, 9.424, 9.545], [1.073, 4.68, 6.35], [4.713, 2.494, 4.859], [1.564, 0.968, 0.677], [1.318, 3.488, 0.796], [2.976, 10.933, 8.789], [10.111, 6.184, 5.815], [2.837, 9.643, 4.504], [9.711, 4.582, 1.814], [8.315, 9.675, 9.752], [3.014, 2.148, 7.652], [10.883, 1.817, 7.002], [5.013, 11.048, 4.066], [0.44, 4.608, 3.802], [0.054, 6.274, 8.182], [4.663, 6.732, 7.567], [10.552, 7.618, 10.276], [5.468, 8.655, 0.761], [9.918, 8.488, 7.719], [6.368, 1.975, 3.069], [0.096, 2.056, 2.672], [8.927, 8.561, 5.243], [0.569, 8.407, 4.954], [5.19, 4.522, 6.34], [5.61, 4.185, 1.469], [9.945, 2.386, 0.468], [6.881, 0.215, 8.15], [8.131, 11.011, 0.725], [4.123, 0.081, 6.399], [1.39, 2.402, 5.072], [4.852, 8.862, 5.925], [8.865, 10.781, 6.609], [8.291, 2.16, 7.169], [3.65, 2.232, 10.168], [2.285, 6.092, 10.811], [10.678, 4.734, 10.451], [6.713, 6.704, 10.641], [3.453, 8.688, 10.17], [8.106, 8.399, 0.907], [4.071, 4.362, 8.68], [5.275, 5.04, 3.821], [8.904, 1.19, 2.92], [6.835, 0.927, 5.491], [4.296, 1.949, 1.564], [9.662, 2.77, 4.903], [2.795, 8.602, 7.641], [0.718, 5.858, 1.519], [5.69, 9.653, 9.551], [7.346, 8.903, 7.497], [2.899, 7.199, 5.519], [2.985, 4.402, 4.646], [9.828, 4.186, 7.275], [3.829, 6.147, 1.71], [4.138, 10.856, 0.255], [1.63, 3.734, 9.288], [7.066, 2.258, 0.699], [1.604, 0.156, 6.58], [6.535, 5.087, 8.589], [10.886, 0.491, 4.686]], "Si": [[7.685, 0.709, 6.835], [7.535, 5.668, 9.71], [10.846, 5.462, 2.653], [3.847, 7.804, 6.688], [6.693, 7.588, 0.819], [1.465, 4.019, 4.928], [7.04, 9.895, 8.759], [5.2, 5.541, 2.276], [2.54, 9.371, 9.024], [2.956, 0.558, 7.387], [4.546, 4.112, 4.923], [0.542, 2.159, 1.15], [9.57, 4.156, 0.249], [10.082, 7.254, 8.778], [4.21, 10.176, 5.183], [3.082, 3.132, 8.944], [5.779, 2.606, 1.685], [10.17, 1.653, 3.804], [9.645, 2.765, 6.573], [8.786, 9.152, 6.749], [10.906, 5.337, 6.917], [8.772, 9.658, 0.126], [5.713, 1.308, 4.398], [0.632, 1.178, 5.846], [5.126, 5.191, 7.8], [2.108, 8.171, 4.449], [4.696, 9.485, 10.808], [0.33, 8.787, 10.876]]}}, "run_times": ["melt and quench on the learned potential PET-MAD-S 1.6 (with VASP's single points, to correct its pressure), 6 runs (99 to 102 atoms): 6,043 to 8,438 s each on 4 vCPUs (AMD EPYC).", "r²SCAN+rVV10 relaxation in VASP, 6 runs (99 to 102 atoms): 420 to 2,054 s each on 16 vCPUs (AMD EPYC, Intel Xeon).", "r²SCAN response to a field in VASP, 4 runs (99 to 102 atoms): 1,317 to 1,893 s each on 16 vCPUs (AMD EPYC).", "r²SCAN+rVV10 force constants in VASP, 4 runs (99 to 102 atoms): 794 to 1,789 s each on 16 vCPUs (AMD EPYC, Intel Xeon).", "r²SCAN+rVV10 elastic constants in VASP, 6 runs (99 to 102 atoms): 1,362 to 2,485 s each on 16 vCPUs (AMD EPYC).", "HSE06 levels in VASP, 4 runs (99 to 102 atoms): 157 to 307 s each on 16 vCPUs (AMD EPYC).", "r²SCAN optical spectrum in VASP, 4 runs (99 to 102 atoms): 490 to 1,256 s each on 16 vCPUs (AMD EPYC).", "r²SCAN response to a field in VASP (again, by damped steps, as the Born charges had missed their sum rule) (99 atoms): 1,747 s on 16 vCPUs (AMD EPYC)."]}